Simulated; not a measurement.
{"formula": "NaSbS2", "space_group": "C2/c", "property": "an insulator's quasiparticle gap, as photoemission measures it", "method": {"name": "a repeat of G₀W₀, starting from the crystal as relaxed in r²SCAN", "program": "VASP 6.6.1", "settings": {"start": "r²SCAN"}, "as_run": ["G₀W₀ was repeated only on a coarser k-mesh and with the smaller bases, with no estimate of the repeat's own error. The corrections for finer meshes and for the largest basis are our DFT code's in both results, and are unchecked."], "by_quantity": ["band gap, least direct gap: G₀W₀ from r²SCAN"], "the_first_calculation_in_general": "One step of many-body perturbation theory corrects a starting functional's band edges for screened exchange and correlation. Excitons, phonons and spin–orbit coupling, which usually lower absorption edges, are left out. Started from r²SCAN it averaged 0.1 eV above 24 simple solids' measured gaps, and started from HSE06 0.3, scattering by 0.2. From r²SCAN, shallow filled d levels left gaps too narrow, by 1.4 eV in CuCl and 0.5 in ZnO, probably partly because our basis is incomplete. Our DFT code calculates the quasiparticle levels. Our own scripts extrapolate them in plane waves and k-points, interpolate the corrections onto the crystal's denser bands, and for heavy atoms may estimate spin–orbit coupling from its effect in r²SCAN.", "caveats": ["It was published in P-1, but has C2/c within 0.1 Å."]}, "notes": ["VASP repeated G₀W₀ from r²SCAN on the ground state's structure, with its own PAW files, on 4 k-points. VASP also repeated the runs that extrapolate the basis, up to a cutoff of 165 eV in the screening, on a coarse mesh. The corrections for finer meshes and higher cutoffs are our DFT code's."], "caution": "Some of these results are doubtful; see the notes after them.", "structure": {"cell": {"a": 8.285, "b": 8.328, "c": 6.863, "beta": 124.58}, "sites": [["Na", "4e", 0, 0.1343, 0.25], ["Sb", "4e", 0, 0.6015, 0.25], ["S", "8f", 0.2213, 0.4114, 0.2407]], "relaxed_in": "r²SCAN", "starting_structure": "a measured one from the Crystallography Open Database"}, "values": {"band_gap_by_G₀W₀_from_r²SCAN_in_eV": 2.02, "least_direct_gap_by_G₀W₀_from_r²SCAN_in_eV": 2.02, "excess_of_the_least_direct_gap_over_the_band_gap_by_G₀W₀_from_r²SCAN_in_eV": 0}, "notes_on_the_results": {"notes": ["Band gap by G₀W₀: 2.02 eV with VASP's runs in place of those of our DFT code, against 1.99 from our DFT code alone.", "G₀W₀ was repeated only on a coarser k-mesh and with the smaller bases, with no estimate of the repeat's own error. The corrections for finer meshes and for the largest basis are our DFT code's in both results, and are unchecked."]}, "run_times": {"this_calculation": ["VASP, G₀W₀@r²SCAN quasiparticle energies with their ground state, 3 runs (8 atoms, 4 k-points): from 4.7 min (480 bands, 100 eV screening cutoff) to 5.3 min (976 bands, 165 eV screening cutoff) on 16 vCPUs, summing to 15 min."]}}